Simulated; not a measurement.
{"title": "A matched pair for the selective deposition of Mo: MoCl₅, with toluidine as the inhibitor, on Mo(110) and on SiO₂", "precursor": "MoCl₅ [molybdenum pentachloride]", "inhibitor": "toluidine [p-toluidine]", "series": ["Selective deposition: MoCl₅ [molybdenum pentachloride], after each inhibitor, on two surfaces. The first is bare Mo(110), and the second is amorphous SiO₂ with 4.1 OH per nm²"], "method": "Plane-wave PAW DFT, on periodic slabs. Learned potentials quenched any glass and proposed the poses and paths, and r²SCAN+rVV10 refined the lowest, so it gives the structures, bond lengths and charges. The other functionals' energies are single points on those structures, with hybrids only where the slab has a gap. A lower pose or path may exist, and only a few sorts of first reaction were searched. On a layer those were up to three sorts at what is left of the surface, and one attack on the inhibitor.", "known_errors": "Such calculations failed our test of whether they predict a measured selectivity. A kinetic rule, which we fixed beforehand, turned their energies into a call of growth on one surface, on the other, or with no selectivity. It was right for 22 of 50 published cases (44%), where always saying “no selectivity” is right for 25. Of the 25 selective cases it got 6 and had 3 backwards, and it called 9 of the other 25 selective. Where all the functionals agreed it was right for 19 of 38. On 24 further cases it got 11, as does that same guess. This tests the slabs, the energies and that rule together, and says nothing of any one energy's accuracy. The simpler comparisons of rates that are given here weren't tested themselves, and neither they nor the methods' agreement should be read as a forecast of whether or where a film grows. Each surface is one small, ideal patch, which is taken to stay as it is. A rate is that of the most reactive site that was found, however scarce, so a face with few such sites can seem as reactive as one with many. Steps, grain boundaries, dirt, later reactions, the precursor's decomposition in the gas and the growth of nuclei are left out, so a ratio of first steps' rates isn't a film's selectivity. This method's transition states missed our check against measurements: r²SCAN+rVV10 put 18 of 19, mostly of small molecules on silicon and metals, lower against the gas than experiments do, and was off by 0.38 eV on average (76% of their mean size, or 3.7 decades in a rate at 250 °C), and rev-vdW-DF2 by 0.30 eV (59%). A second check judged r²SCAN+rVV10's mean errors by pass marks that we fixed beforehand. Its measurements are mostly of small molecules, and its desorptions mostly of weakly bound ones, near 200 K. The 55 free-energy barriers to desorption from metals were 22% off, mostly too high, which passes, but is no better than guessing one value for all (rev-vdW-DF2 was 30% off, mostly too low, and misses). Without Au and Ag r²SCAN+rVV10's error is 32%, which would miss. The 31 on bare oxides and graphite were 18% off, which passes (rev-vdW-DF2 was 29% off, and misses). The 20 prefactors of desorption were 1.5 decades off, mostly too high, which only just passes, but is no better than guessing one value for all. The 16 free-energy barriers to a first reaction on metals were 26% off, mostly too low, which misses (rev-vdW-DF2 was 26% off, mostly too low, and misses). The 14 free-energy barriers to a layer's decomposition on metals were 51% off, mostly too high, which misses, and is no better than guessing one value for all (rev-vdW-DF2 was 50% off, and misses). The worst was four times too high, in a perfect layer that left its fragments no free site, and 3 more layers gave no value. The 10 chances that a precursor reacts at a collision were 4.2 decades off, too high in 8, which misses, and is no better than guessing one value for all (rev-vdW-DF2 was 4.0 decades off, too high in 8, and misses). About half of those references are our estimates from the dose that saturates a face, whereas the calculation is for its best site. The 12 chances that H₂ or CH₄ reacts at a collision with a metal were 1.6 decades off, too high in 12, which passes (rev-vdW-DF2 was 1.0 decades off, too high in 10, and passes). The 43 full layers' densities were 27% off, which misses. On metals the outcome was right for 42 of 43 molecules that react on heating, and 18 of 27 that leave whole, which misses. Another 5 of its slowest cases hadn't ended. No rate was checked for a precursor of Mo, Ru or Hf, on a native oxide, or for any precursor on a layer. The SiO₂ slab isn't in its lowest form. The values here count from the slab as it was prepared, unless they say otherwise.", "definitions": "Energies are electronic ones, in eV, with no zero-point term. A binding energy, a top and a reaction energy count from the surface and the molecule apart, and are negative where they lie lower. A reaction's top is its highest saddle, or what stands in for one, and its products may lie higher still. Its barrier is that top above the whole molecule's bound state, as it's given. No barrier was searched between that state and the gas or a path's start, so the desorption barrier is taken as the binding's size. A reaction's values are those of the site where its path was followed, and its product may lie lower at another. A table of the fastest reaction's rates takes each method's own fastest at each temperature. But on a layer each reaction's way in from the gas was followed too, and gives the top where it's the harder step. A star marks what is bound to the surface, and ·H a molecule or ligand that has taken up a hydrogen.", "rates": {"about": "Rates are by transition-state theory, from each named method's energies on r²SCAN+rVV10's structures, with a value for each temperature. The spread is the range of the methods' logarithms. rev-vdW-DF2 and optB88-vdW are close kin, so their agreement shows little. Gases are ideal, with their translation, rigid rotation, symmetry number and spin. Calculated vibrations are r²SCAN+rVV10's harmonic ones, of the whole molecule and of the surface's light atoms that it engages. A small imaginary one counts as real, and any under 50 cm⁻¹ is raised to that. Vibrations from the clean face are r²SCAN+rVV10's harmonic ones for the same sort of state without the inhibitor, so they leave out any entropy that crowding takes. Estimated vibrations come from a rule of ours, which turns a gas's rigid motions into soft vibrations and is fitted to calculated ones, so their prefactors are only typical ones. On 919 calculated states, most of them outside that fit, it misses the free energy's thermal part by 12% on average (about 13-fold in a rate at 280 °C), and by far more with bulky ligands, so it's shifted to match a like calculated state where there is one. Every site is taken to cover 0.2 nm², to match the calculated one, to ignore its neighbours and to trap each molecule that strikes it while it's empty. Desorption follows from that by detailed balance. “At once” marks a constant over kT/h, about 10¹³ s⁻¹, where this theory fails and no spread is given. A reaction's rate is how fast an unreacted site is converted for good, if that were its only reaction. A product can fall back until its by-product leaves, or until a further step uses it up, which is assumed to take a second. Only the time that a site spends unreacted is counted, so a rate can exceed that step's. A reaction with no barrier, whose product lies below the bound molecule, is taken straight from the gas, with no wait as that molecule, so its rate is an upper limit. An H atom that splits off an arriving molecule on a metal is assumed not to return. The rate includes the wait for a molecule, so it can't exceed the collisions, and methods that all reach that limit may still differ on the barrier. Tunnelling, other conformers and a weakly bound molecule's free gliding are left out, so the spread isn't the whole error. These are single steps on an ideal face, and not rates of growth.", "celsius": [250, 400, 550], "pressures_Pa": {"precursor": 10, "inhibitor": 100}}, "surfaces": {"Mo(110)": {"is": "bare Mo(110)", "work_function_eV": {"r²SCAN+rVV10": 4.74}}, "SiO₂": {"is": "amorphous SiO₂ with 4.1 OH per nm²", "note": "This is one patch of 1.5 nm² of one glass, whose sites differ from each other and from other patches'. It has strained small rings, and hollows about 5 Å deep.", "slab's_band_edges_from_the_vacuum_eV": {"r²SCAN+rVV10": {"highest_filled": -8.15, "lowest_empty": -1.93}, "HSE06-D3(BJ)": {"highest_filled": -9.09, "lowest_empty": -1.75}}}}, "precursor_on_the_clean_surfaces": {"Mo(110)": {"cell": "1.12 nm², 64 atoms before the gas, 3×3 k-points and 510 eV", "doubts": ["Some of these results are doubtful; see the notes after them."], "whole_molecule": {"held_by": "4 bonds between its Mo and the face's Mo and 8 bonds between its Cl and the face's Mo", "shortest_distances_Å": {"its Mo to the face's Mo": 2.58, "its Cl to the face's Mo": 2.41}, "its_most_stretched_bond": "Mo–Cl, by 16%", "bader_charge_of_the_bound_molecule_e": -1.8, "binding_energy_eV": {"r²SCAN+rVV10": -6.78, "rev-vdW-DF2": -6.31, "optB88-vdW": -6.23, "spread": "0.55 eV (8%)"}, "vibrations": "calculated", "desorption": {"log10_prefactor_per_second_at_400_C": 17.4, "log10_rate_constant_per_second": {"r²SCAN+rVV10": [-46.6, -32.3, -23.3], "rev-vdW-DF2": [-42.0, -28.8, -20.4], "optB88-vdW": [-41.3, -28.2, -19.9], "spread": [5.3, 4.1, 3.4]}}}, "fastest_reaction_by_r²SCAN+rVV10_at_400_C": {"equation": "MoCl₅ → MoCl₄* + Cl*", "doubts": ["Some of these results are doubtful; see the notes after them."], "sort": "scission of its Mo–Cl bond", "bader_charge_of_the_gas's_atoms_at_its_end_e": -2.19, "reaction_energy_eV": {"r²SCAN+rVV10": -7.56, "rev-vdW-DF2": -6.98, "optB88-vdW": -6.85, "spread": "0.71 eV (9%)"}, "vibrations": "calculated", "notes_on_the_results": {"doubts": ["No barrier was found on the path to its product, so its rate is an upper limit."]}}, "log10_rate_of_the_fastest_reaction_per_site_per_second": {"r²SCAN+rVV10": [4.1, 4.1, 4.0], "rev-vdW-DF2": [4.1, 4.1, 4.0], "optB88-vdW": [4.1, 4.1, 4.0], "spread": [0.0, 0.0, 0.0]}, "notes_on_the_results": {"doubts": ["The search for poses also met a reacted state (MoCl₅ → MoCl₃* + Cl* + Cl*) at about -7.7 eV in r²SCAN+rVV10, below the bound molecule and every product on the surface that is given. No path to it is given, so the molecule may be held more firmly than these values and rates suggest."]}}, "SiO₂": {"cell": "1.45 nm², 101 atoms before the gas, 1×1 k-points and 540 eV", "whole_molecule": {"held_by": "1 bond between its Mo and the face's O and 1 hydrogen bond between its Cl and the face's H", "shortest_distances_Å": {"its Mo to the face's O": 2.28, "its Cl to the face's H": 2.11}, "bader_charge_of_the_bound_molecule_e": -0.04, "binding_energy_eV": {"r²SCAN+rVV10": -1.08, "rev-vdW-DF2": -0.9, "optB88-vdW": -1.18, "HSE06-D3(BJ)": -1.15, "spread": "0.28 eV (26%)"}, "vibrations": "calculated", "desorption": {"log10_prefactor_per_second_at_400_C": 17.6, "log10_rate_constant_per_second": {"r²SCAN+rVV10": [8.3, 10.4, 11.7], "rev-vdW-DF2": [10.0, 11.7, 12.8], "optB88-vdW": [7.4, 9.7, 11.1], "HSE06-D3(BJ)": [7.6, 9.9, 11.3], "spread": [2.6, 2.0, 1.7]}}}, "fastest_reaction_by_r²SCAN+rVV10_at_400_C": {"equation": "O–H* + MoCl₅ → O–MoCl₄* + HCl", "doubts": ["Some of these results are doubtful; see the notes after them."], "sort": "exchange of its Cl with the face's O–H", "lengths_at_its_top_Å": {"O–H, parting": 1.83, "H–Cl, forming": 1.31, "Mo–O, forming": 1.96}, "barrier_eV": {"r²SCAN+rVV10": 0.66, "rev-vdW-DF2": 0.6, "optB88-vdW": 0.56, "HSE06-D3(BJ)": 0.64, "spread": "0.10 eV (15%)"}, "top_eV": {"r²SCAN+rVV10": -0.41, "rev-vdW-DF2": -0.31, "optB88-vdW": -0.62, "HSE06-D3(BJ)": -0.51, "spread": "0.31 eV (76%)"}, "reaction_energy_with_the_by_product_in_the_gas_eV": {"r²SCAN+rVV10": -0.2, "rev-vdW-DF2": -0.15, "optB88-vdW": -0.4, "HSE06-D3(BJ)": -0.35, "spread": "0.25 eV (125%)"}, "the_same_with_the_product_settled_to_a_lower_form_which_the_rates_do_not_use_eV": {"r²SCAN+rVV10": -0.67, "rev-vdW-DF2": -0.5, "optB88-vdW": -0.65, "HSE06-D3(BJ)": -0.72, "spread": "0.22 eV (33%)"}, "desorption_barrier_of_the_by_product_eV": {"r²SCAN+rVV10": 0.34, "rev-vdW-DF2": 0.31, "optB88-vdW": 0.4, "HSE06-D3(BJ)": 0.37, "spread": "0.09 eV (26%)"}, "vibrations": "calculated", "log10_prefactor_per_second_at_400_C": 13.3, "notes_on_the_results": {"doubts": ["Another proposed path, which might be lower, came to nothing in DFT."]}}, "log10_rate_of_the_fastest_reaction_per_site_per_second": {"r²SCAN+rVV10": [3.1, 2.3, 1.8], "rev-vdW-DF2": [2.2, 1.6, 1.2], "optB88-vdW": [4.1, 3.7, 3.1], "HSE06-D3(BJ)": [3.8, 3.0, 2.4], "spread": [1.9, 2.1, 1.9]}, "other_reactions": [{"equation": "MoCl₅ → MoCl₄* + Cl*", "no_result": "DFT followed it, but its top, its product or its rate was unsound, so its values are left out. As calculated it wasn't clearly faster than those that are given, though it might be."}]}}, "inhibitor_on_the_clean_surfaces": {"Mo(110)": {"cell": "1.12 nm², 64 atoms before the gas, 3×3 k-points and 510 eV", "whole_molecule": {"held_by": "10 bonds between its C and the face's Mo and 1 bond between its N and the face's Mo", "shortest_distances_Å": {"its C to the face's Mo": 2.19, "its N to the face's Mo": 2.3}, "its_most_stretched_bond": "C–C, by 6%", "bader_charge_of_the_bound_molecule_e": -1.03, "binding_energy_eV": {"r²SCAN+rVV10": -3.55, "rev-vdW-DF2": -3.23, "optB88-vdW": -3.02, "spread": "0.53 eV (15%)"}, "vibrations": "calculated", "desorption": {"log10_prefactor_per_second_at_400_C": 19.7, "log10_rate_constant_per_second": {"r²SCAN+rVV10": [-14.3, -6.7, -1.9], "rev-vdW-DF2": [-11.2, -4.3, 0.0], "optB88-vdW": [-9.2, -2.7, 1.3], "spread": [5.1, 4.0, 3.2]}}}, "fastest_reaction_by_r²SCAN+rVV10_at_400_C": {"equation": "toluidine → C₇H₈N* + H*, by C–H scission", "doubts": ["Some of these results are doubtful; see the notes after them."], "sort": "scission of one of its C–H bonds", "lengths_at_its_top_Å": {"C–H, parting": 1.42}, "bader_charge_of_the_gas's_atoms_at_its_end_e": -1.83, "barrier_eV": {"r²SCAN+rVV10": 0.46, "rev-vdW-DF2": 0.51, "optB88-vdW": 0.59, "spread": "0.13 eV (28%)"}, "top_eV": {"r²SCAN+rVV10": -3.1, "rev-vdW-DF2": -2.73, "optB88-vdW": -2.43, "spread": "0.67 eV (22%)"}, "reaction_energy_eV": {"r²SCAN+rVV10": -4.35, "rev-vdW-DF2": -3.91, "optB88-vdW": -3.61, "spread": "0.74 eV (17%)"}, "vibrations": "calculated", "log10_prefactor_per_second_at_400_C": 12.7, "notes_on_the_results": {"doubts": ["Its reaction energy is that of a lower form of the product, to which no way was calculated."]}}, "log10_rate_of_the_fastest_reaction_per_site_per_second": {"r²SCAN+rVV10": [5.3, 5.3, 5.2], "rev-vdW-DF2": [5.3, 5.3, 5.2], "optB88-vdW": [5.3, 5.3, 5.2], "spread": [0.0, 0.0, 0.0]}, "other_reactions": [{"equation": "toluidine → C₇H₈N* + H*, by N–H scission", "doubts": ["Some of these results are doubtful; see the notes after them."], "r²SCAN+rVV10": {"top_eV": -2.66, "reaction_energy_eV": -3.85}, "notes_on_the_results": {"doubts": ["Its reaction energy is that of a lower form of the product, to which no way was calculated."]}}]}, "SiO₂": {"cell": "1.45 nm², 101 atoms before the gas, 1×1 k-points and 540 eV", "whole_molecule": {"held_by": "1 hydrogen bond between its N and the face's H", "shortest_distances_Å": {"its N to the face's H": 1.78}, "bader_charge_of_the_bound_molecule_e": 0.1, "binding_energy_eV": {"r²SCAN+rVV10": -1.15, "rev-vdW-DF2": -1.1, "optB88-vdW": -1.37, "HSE06-D3(BJ)": -1.28, "ωB97M-V": -1.18, "spread": "0.27 eV (23%)"}, "vibrations": "calculated", "desorption": {"log10_prefactor_per_second_at_400_C": 18.4, "log10_rate_constant_per_second": {"r²SCAN+rVV10": [8.5, 10.7, 12.1], "rev-vdW-DF2": [9.0, 11.1, 12.4], "optB88-vdW": [6.3, 9.0, 10.7], "HSE06-D3(BJ)": [7.2, 9.7, 11.3], "ωB97M-V": [8.2, 10.5, 11.9], "spread": [2.7, 2.1, 1.7]}}}, "fastest_reaction_by_r²SCAN+rVV10_at_400_C": {"equation": "OH* + toluidine → C₇H₈N* + H₂O", "sort": "condensation of its N–H with the face's O–H group", "lengths_at_its_top_Å": {"N–H, parting": 1.24, "Si–O, parting": 2.08, "H–O, forming": 1.28, "Si–N, forming": 1.84}, "barrier_eV": {"r²SCAN+rVV10": 1.71, "rev-vdW-DF2": 1.67, "optB88-vdW": 1.77, "HSE06-D3(BJ)": 1.77, "ωB97M-V": 1.82, "spread": "0.15 eV (9%)"}, "top_eV": {"r²SCAN+rVV10": 0.57, "rev-vdW-DF2": 0.57, "optB88-vdW": 0.4, "HSE06-D3(BJ)": 0.49, "ωB97M-V": 0.64, "spread": "0.24 eV (42%)"}, "reaction_energy_with_the_by_product_in_the_gas_eV": {"r²SCAN+rVV10": 0.06, "rev-vdW-DF2": 0.05, "optB88-vdW": -0.12, "HSE06-D3(BJ)": -0.11, "ωB97M-V": -0.03, "spread": "0.18 eV"}, "desorption_barrier_of_the_by_product_eV": {"r²SCAN+rVV10": 0.53, "rev-vdW-DF2": 0.48, "optB88-vdW": 0.53, "HSE06-D3(BJ)": 0.5, "ωB97M-V": 0.49, "spread": "0.05 eV (9%)"}, "vibrations": "calculated", "log10_prefactor_per_second_at_400_C": 12.2}, "log10_rate_of_the_fastest_reaction_per_site_per_second": {"r²SCAN+rVV10": [-6.6, -5.4, -4.6], "rev-vdW-DF2": [-6.6, -5.4, -4.6], "optB88-vdW": [-5.0, -4.1, -3.6], "HSE06-D3(BJ)": [-5.8, -4.8, -4.1], "ωB97M-V": [-7.2, -5.9, -5.0], "spread": [2.2, 1.8, 1.4]}, "other_reactions": [{"equation": "toluidine → C₇H₈N* + H*, by N–H scission, opening one of the face's Si–O bonds", "r²SCAN+rVV10": {"top_eV": 0.31, "reaction_energy_eV": -0.32}, "notes_on_the_results": {"doubts": ["At 400 °C its product mostly falls back."]}}]}}, "inhibitor_layers": {"Mo(110)": {"form": "a layer of C₇H₈N from toluidine, held by C–Mo and N–Mo bonds (toluidine → C₇H₈N* + ½ H₂)", "molecules_in_the_cell": 3, "molecules_per_nm2": 2.0, "height_Å": 3.0, "bonds_to_the_face": {"C–Mo": {"for_each_molecule": 11.0, "mean_Å": 2.43}, "N–Mo": {"for_each_molecule": 1.0, "mean_Å": 2.27}}, "share_of_the_face_hidden_from_above": 0.86, "widest_opening_from_above_Å": 1.5, "widest_opening_with_one_missing_Å": 5.0, "energy_of_adding_the_first_eV": {"r²SCAN+rVV10": -3.72, "rev-vdW-DF2": -3.39, "optB88-vdW": -3.1, "spread": "0.62 eV (17%)"}}, "SiO₂": {"form": "a layer of C₇H₈N from toluidine, held by N–Si bonds, in place of some of the face's OH (toluidine + OH* → C₇H₈N* + H₂O)", "molecules_in_the_cell": 5, "molecules_per_nm2": 3.4, "height_Å": 4.8, "bonds_to_the_face": {"N–Si": {"for_each_molecule": 1.0, "mean_Å": 1.7}}, "hydrogen_bonds": {"the face's O–H to its N": {"for_each_molecule": 0.2, "mean_Å": 1.83}, "its N–H to the face's O": {"for_each_molecule": 0.2, "mean_Å": 2.17}}, "share_of_the_face_hidden_from_above": 0.85, "widest_opening_from_above_Å": 3.5, "widest_opening_with_one_missing_Å": 3.7, "face's_protons_left_in_the_cell": {"O–H": 1}, "energy_of_adding_the_first_eV": {"r²SCAN+rVV10": 0.06, "rev-vdW-DF2": 0.05, "optB88-vdW": -0.11, "HSE06-D3(BJ)": -0.11, "ωB97M-V": -0.03, "spread": "0.17 eV"}, "notes_on_the_results": {"doubts": ["By r²SCAN+rVV10 this form wouldn't be taken up in 100 s at 100 Pa and then stay for a second, between 100 and 300 °C, so the layer may not form.", "At 200 °C, with the inhibitor at 100 Pa and what it gives off at 0.1 Pa, this layer's free energy is about 0.4 eV a cell above that of a layer of 1 molecule, by r²SCAN+rVV10 and a lone molecule's thermal terms. So it would fill only with more of the inhibitor, or less of that gas."]}}}, "precursor_on_a_full_layer": {"Mo(110)": {"cell": "1.54 nm², with 136 atoms in the slab and its layer, 2×2 k-points and a cutoff of 510 eV", "doubts": ["Some of these results are doubtful; see the notes after them."], "not_searched": ["No further reaction was searched, since in the learned potential the precursor reacts freely with the face itself."], "whole_molecule": {"held_by": "the charge that it has traded with the surface, with hydrogen bonding of its Cl to an inhibitor's H", "shortest_distances_Å": {"its Cl to an inhibitor's H": 2.23}, "height_of_its_Mo_above_the_undisturbed_layer's_highest_heavy_atom_Å": 3.1, "bader_charge_of_the_bound_molecule_e": -1.06, "binding_energy_eV": {"r²SCAN+rVV10": -3.11, "rev-vdW-DF2": -2.57, "optB88-vdW": -2.83, "spread": "0.54 eV (17%)"}, "vibrations": "estimated", "desorption": {"log10_prefactor_per_second_at_400_C": 16.8, "log10_rate_constant_per_second": {"r²SCAN+rVV10": [-11.7, -5.3, -1.3], "rev-vdW-DF2": [-6.5, -1.3, 2.0], "optB88-vdW": [-9.1, -3.3, 0.4], "spread": [5.2, 4.0, 3.3]}}}, "fastest_reaction_by_r²SCAN+rVV10_at_400_C": {"equation": "MoCl₅ → its products* (Mo–Cl parted)", "doubts": ["Some of these results are doubtful; see the notes after them."], "sort": "the reaction of a pose as DFT relaxed it", "vibrations": "estimated", "notes_on_the_results": {"doubts": ["No barrier was found on the path to its product, so its rate is an upper limit.", "That nothing hinders its way from the gas is the learned potential's finding alone.", "The search moved inhibitors by up to 2.1 Å across the face, and the energies include that. No barrier to those moves was calculated, so the layer may block more than this shows."]}}, "log10_rate_of_the_fastest_reaction_per_site_per_second": {"r²SCAN+rVV10": [4.1, 4.1, 4.0], "rev-vdW-DF2": [4.1, 4.1, 2.5], "optB88-vdW": [4.1, 4.1, 3.3], "spread": [0.0, 0.0, 1.5]}, "other_reactions": [{"equation": "MoCl₅ → MoCl₄* + Cl*", "doubts": ["Some of these results are doubtful; see the notes after them."], "notes_on_the_results": {"doubts": ["It rises to its products, with no saddle.", "At 400 °C its product mostly falls back.", "The search moved inhibitors by up to 2.0 Å across the face, and the energies include that. No barrier to those moves was calculated, so the layer may block more than this shows."]}}], "notes_on_the_results": {"doubts": ["The bound precursor is partly or wholly an ion, with no bond to the face or the layer. Such ions repel, so this binding holds only for about one to a cell, and doesn't show that they would fill the sites. No hybrid checked that transfer of charge, which semilocal functionals tend to overstate."]}}, "SiO₂": "It wasn't calculated, since this layer isn't shown to stay at any of these temperatures, by any of the methods."}, "precursor_on_a_layer_with_one_molecule_missing": {"Mo(110)": {"cell": "1.54 nm², with 120 atoms in the slab and its layer, 2×2 k-points and a cutoff of 510 eV", "not_searched": ["No further reaction was searched, since in the learned potential the precursor reacts freely with the face itself."], "whole_molecule": {"held_by": "bonding of its Mo to the face's Mo and bonding of its Cl to the face's Mo", "shortest_distances_Å": {"its Cl to the face's Mo": 2.5, "its Mo to the face's Mo": 2.58}, "height_of_its_Mo_above_the_undisturbed_layer's_highest_heavy_atom_Å": 0.1, "bader_charge_of_the_bound_molecule_e": -1.91, "binding_energy_eV": {"r²SCAN+rVV10": -5.73, "rev-vdW-DF2": -5.12, "optB88-vdW": -5.16, "spread": "0.61 eV (11%)"}, "vibrations": "estimated", "desorption": {"log10_prefactor_per_second_at_400_C": 18.1, "log10_rate_constant_per_second": {"r²SCAN+rVV10": [-35.8, -23.8, -16.2], "rev-vdW-DF2": [-29.9, -19.2, -12.4], "optB88-vdW": [-30.3, -19.5, -12.7], "spread": [5.9, 4.6, 3.8]}}}, "fastest_reaction_by_r²SCAN+rVV10_at_400_C": {"equation": "MoCl₅ → MoCl₄* + Cl*, where the product has changes beyond this equation (2 more Cl parted from the Mo)", "doubts": ["Some of these results are doubtful; see the notes after them."], "sort": "scission of its Mo–Cl bond", "reaction_energy_eV": {"r²SCAN+rVV10": -7.66, "rev-vdW-DF2": -7.21, "optB88-vdW": -7.24, "spread": "0.45 eV (6%)"}, "vibrations": "from the clean face and estimated", "notes_on_the_results": {"doubts": ["No barrier was found on the path to its product, so its rate is an upper limit.", "That nothing hinders its way from the gas is the learned potential's finding alone.", "Other bonds changed too, or an inhibitor was pushed up, and the energies include that."]}}, "log10_rate_of_the_fastest_reaction_per_site_per_second": {"r²SCAN+rVV10": [4.1, 4.1, 4.0], "rev-vdW-DF2": [4.1, 4.1, 4.0], "optB88-vdW": [4.1, 4.1, 4.0], "spread": [0.0, 0.0, 0.0]}, "other_reactions": [{"equation": "MoCl₅ → its products* (Mo–Cl parted)", "doubts": ["Some of these results are doubtful; see the notes after them."], "r²SCAN+rVV10": {"reaction_energy_eV": -7.66}, "notes_on_the_results": {"doubts": ["No barrier was found.", "That nothing hinders its way from the gas is the learned potential's finding alone."]}}]}, "SiO₂": "It wasn't calculated, since this layer isn't shown to stay at any of these temperatures, by any of the methods."}, "comparison": {"about": "These are calculated steps on ideal slabs, and no forecast of whether or where a film grows, even where the methods agree. A rule that we built on such steps called 22 of 50 published cases of selective deposition rightly (44%), where always saying “no selectivity” gets 25. What follows comes from the same states as the rates above. The precursor's uptake is how often an empty site gains it for at least a second. Where the bound molecule stays that long, every collision is assumed to count, less any that a calculated saddle before that state turns back. Otherwise it's the collisions times the chance of its likeliest reaction that leaves its central atom there. It has a range where a product can fall back or carry that atom off, or where the whole molecule, if it ignored its neighbours, would fill most sites but leaves within a second, as the further step that uses that state up takes a second or no time. Where r²SCAN+rVV10 has a by-product leave within that second, its calculated exit is the further step, and gives no range. By our own criterion the inhibitor stays where a lone molecule takes the layer's form within 100 s at 100 Pa, and then can't return to the gas within a second. A form that loses an H to a metal, or an acidic one to a bare metallic nitride's N or a metal's adsorbed O (whose hop to the metal is assumed), stays instead unless it's over 0.2 eV uphill in free energy, with that H adsorbed or gone as H₂ at 0.1 Pa, and always where we lack the H's energy. The layer is then taken to be complete, unless heat removes one of its molecules, or takes one over the top of a scission on a metal (other than a β hydrogen's), within a second, which may only thin it, and the precursor then has no rate. Nor has it where a form that wouldn't last crosses such a top, or loses one of two fragments other than H, sooner than it returns to the gas. Otherwise, where no form stays the surface is taken to be clean, though a few molecules may still break there, and where only another form does, whose layer wasn't calculated, the precursor has no rate. A layer is full by our own cut-off on what a further molecule gains, and a missing molecule's site is as it was before the inhibitor came. Further bonds, cross-links and reactions of a molecule's leftover ligands are left out, and only a few sorts of loss were searched. A form that has given off a by-product is assumed not to return, though on a hydroxylated oxide it might, by taking a neighbouring OH's proton.", "the_inhibitor's_fate": {"Mo(110)": {"note": "These leave out its decomposition, which has no calculated rate.", "r²SCAN+rVV10": ["stays unless it decomposes", "stays unless it decomposes", "stays unless it decomposes"], "rev-vdW-DF2": ["stays unless it decomposes", "stays unless it decomposes", "stays unless it decomposes"], "optB88-vdW": ["stays unless it decomposes", "stays unless it decomposes", "stays unless it decomposes"]}, "SiO₂": {"r²SCAN+rVV10": ["reacts too slowly to stay", "reacts too slowly to stay", "reacts too slowly to stay"], "rev-vdW-DF2": ["reacts too slowly to stay", "reacts too slowly to stay", "reacts too slowly to stay"], "optB88-vdW": ["reacts too slowly to stay", "reacts too slowly to stay", "reacts too slowly to stay"], "HSE06-D3(BJ)": ["reacts too slowly to stay", "reacts too slowly to stay", "reacts too slowly to stay"], "ωB97M-V": ["reacts too slowly to stay", "reacts too slowly to stay", "reacts too slowly to stay"]}}, "log10_of_the_precursor's_uptake_on_Mo(110)_over_that_on_SiO₂": {"without the inhibitor": {"r²SCAN+rVV10": [1.0, 1.8, 2.2], "rev-vdW-DF2": [2.0, 2.5, 2.8], "optB88-vdW": [0.0, 0.4, 1.0], "spread": [2.0, 2.1, 1.8]}}, "at_400_C": {"the inhibitor": "By r²SCAN+rVV10, on Mo(110) the inhibitor stays unless it decomposes, and on SiO₂ it reacts too slowly to stay. On Mo(110) no rate is given for the layer's loss by heat or H₂. The film's own surface is like Mo(110), so in this model further doses of the inhibitor would fare on the film as they do there.", "without the inhibitor": "By r²SCAN+rVV10, on Mo(110) the precursor binds by 6.8 eV and stays, and is assumed to be taken up at every collision, which is an upper limit, as any barrier on its way in is left out. On SiO₂ the precursor is taken up by reacting (O–H* + MoCl₅ → O–MoCl₄* + HCl), at about 10^2 s⁻¹. On SiO₂ that reaction may have an easier way than the one that is given, so the rate may be too low. Its calculated uptake is at least tenfold faster on Mo(110) by r²SCAN+rVV10 and rev-vdW-DF2, but within tenfold on the two by optB88-vdW. It's over 1 s⁻¹ on both by all 3 methods."}}, "run_times": {"about": "Measured hours of all the calculations that this pair draws on, most of which other records share. A card is a GPU.", "programs": ["dft", "dft", "PET-MAD-S 1.6.0", "simple-dftd3 1.7"], "r²SCAN+rVV10": {"core_hours": 1034.16}, "rev-vdW-DF2": {"core_hours": 77.88}, "optB88-vdW": {"core_hours": 101.26}, "HSE06-D3(BJ)": {"core_hours": 24.02, "card_hours": 0.07}, "ωB97M-V": {"core_hours": 55.69, "card_hours": 0.02}, "searches, and other runs": {"core_hours": 237.63, "card_hours": 0.19}}}